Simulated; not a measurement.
{"formula": "ThAu2In", "space_group": "Fm-3m", "property": "surface energy and work function", "of": {"face": "(1 1 1)", "termination": "half a plane of In, with Au at 1.03 Å beneath it as cut"}, "method": {"name": "r²SCAN on a slab", "program": "dft", "known_error": "In our r²SCAN tests, work functions were 0.2 eV too low on average and up to 0.7 (37 faces of 16 crystals), and five elements' mean surface energies within 21% of measurement; compounds' are untested."}, "notes": ["The surface stress is rough: in our test on one face of a metal, it went from 0.8 to 1.9 N/m with the mesh and the thickness.", "The cut leaves half of one plane on each side, and a face that ends in a whole plane can have very different values.", "The cut breaks 18.1 Au–In (3.09 Å), 13.6 Au–Au (3.57 Å), 13.6 Th–In (3.57 Å) and 9.0 Th–Au (3.09 Å) bonds per nm², for the two new faces together.", "The slab is bare and stoichiometric. A learned potential (PET-OMat) chose its cut and starting positions, from which r²SCAN relaxed it. A reconstruction may have been missed, and no other thickness was tried.", "The values leave out spin–orbit coupling."], "values": {"surface_energy_J_per_m2": 1.05, "work_function_eV": 4.23, "tensile_surface_stress_averaged_over_directions_N_per_m": 1.6, "outer_atoms_move_out_from_slab_middle_A": {"In": -0.27}}, "structure": {"cell": {"a": 7.145}, "sites": [["Th", "4a", 0, 0, 0], ["Au", "8c", 0.25, 0.25, 0.25], ["In", "4b", 0.5, 0.5, 0.5]], "relaxed_in": "r²SCAN", "starting_structure": "a measured one from the Crystallography Open Database", "slab": {"atoms": 32, "thickness_A": 16.5, "surface_cell": {"a": 5.05, "b": 8.75, "gamma": 90.0}}}, "ground_state": {"method": "r²SCAN", "program": "dft", "energy_above_hull_meV_per_atom": 0, "magnetic_order": "none"}, "notes_on_the_results": {"notes": ["Another cut of this face gives 1.04 J/m², as the mean of its two sides."]}, "run_times": {"this_property": ["The learned potential PET-OMat, first guess at the structure, which DFT may not use (4 atoms): 8 s on 4 vCPUs (AMD EPYC).", "The learned potential PET-OMat, screening and relaxations of candidate slabs, 3 runs (at most 112 atoms): from 26 s (1 face) to 83 s (8 faces) on 16 vCPUs, summing to 2.3 min.", "r²SCAN relaxation in a fixed cell (24 atoms, 48 k-points, cell with vacuum, 7 steps): 5 s on one H100 GPU.", "r²SCAN relaxation in a fixed cell, 4 runs (cell with vacuum): from 19 s (16 atoms, 64 k-points, 5 steps) to 63 s (32 atoms, 40 k-points, 7 steps) on 16 vCPUs (AMD EPYC), summing to 2.1 min.", "r²SCAN single point, 5 runs: from 31 s (4 atoms, 1,936 k-points) to 3.3 min (24 atoms, 88 k-points, cell with vacuum) on 4 vCPUs (Intel Xeon), summing to 6.8 min.", "r²SCAN single point, 4 runs: from 15 s (16 atoms, 121 k-points, cell with vacuum) to 35 s (32 atoms, 77 k-points, cell with vacuum) on 16 vCPUs (AMD EPYC), summing to 95 s.", "Together these used 2.1 vCPU-hours and 5 s of an H100.", "These runs were for 5 cuts of its faces together."]}}